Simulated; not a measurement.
{"formula": "BaBiAs", "space_group": "C2/m", "property": "orbital make-up of the electronic states", "method": {"name": "r²SCAN+rVV10, with Löwdin's projections of the states", "program": "our DFT code", "known_error": "In our tests on 61 crystals, our DFT code and VASP agreed within 0.05 eV on a centre and 1 point on a share nine times in ten, but another choice of orbitals often changes a share by 10 to 60% of itself, and typically moves a centre by 0.1 eV, or by 0.3 for an early metal's d and 0.7 for a metal's p."}, "notes": ["Our DFT code projects the states on free atoms' orbitals, made orthogonal by Löwdin's method, and our own script averages over energy, so counts and shares are approximate.", "A shell's centre is the mean energy of the middle 80% of its filled states, over all its element's atoms, and its marks are the means around their 10% and 90% points. Its count includes its share of the bonds, so a formally empty shell has one too.", "Energies are from the Fermi level, and states are counted down to −17 eV. A shell may have gaps between its marks, so its centre is a mean and needn't be a level. Weight in a distant band can pull a mark far out, and the centre too.", "Densities of states are of both spins, and are converged to about 5%, except beside narrow peaks and in dips. Those at the Fermi level are averaged over about 0.1 eV, so beside a steep edge they take in its tail.", "The rest of the states lies in shells that aren't named, such as most elements' outer s, or in no orbital, as between the atoms. Most metals' empty p shells aren't projected on, so their neighbours' counts and shares take in part of that weight.", "The empty d shell of Ba is projected on for the shares, and not for the counts.", "The d shell of Ba is wide enough to take in part of the neighbours' states, so its weight at the Fermi level can be too high.", "These states are calculated without spin–orbit coupling, which would split Ba 5p and Bi 6p."], "caution": "The crystal's structure or ground state is in some doubt; see the notes after the results.", "values": {"filled_shells": {"Ba 5p": {"electrons_per_atom": 6.0, "centre_eV": -13.66, "lower_mark_eV": -14.0, "upper_mark_eV": -13.0}, "Bi 6s": {"electrons_per_atom": 1.9, "centre_eV": -10.97, "lower_mark_eV": -12.6, "upper_mark_eV": -6.9}, "Bi 6p": {"electrons_per_atom": 3.4, "centre_eV": -2.65, "lower_mark_eV": -6.4, "upper_mark_eV": -0.7}, "As 4s": {"electrons_per_atom": 1.8, "centre_eV": -9.99, "lower_mark_eV": -12.5, "upper_mark_eV": -6.6}, "As 4p": {"electrons_per_atom": 4.2, "centre_eV": -2.04, "lower_mark_eV": -5.5, "upper_mark_eV": -0.7}}, "states_at_the_fermi_level_per_eV_per_atom": 0.21, "mean_states_per_eV_per_atom_in_ranges_from_the_fermi_level": {"−1.5 to 0 eV": 0.65, "−0.3 to 0 eV": 0.27, "0 to 0.3 eV": 0.23, "0 to 1.5 eV": 0.39}, "shares_at_the_fermi_level_percent": {"Bi 6p": 44, "As 4p": 27, "Ba 5d": 20, "Bi 6s": 3, "As 4s": 1, "the rest": 5}, "states_at_the_fermi_level_per_eV_per_atom_of_its_element": {"Ba 5d": 0.13, "Bi 6s": 0.021, "Bi 6p": 0.28, "As 4s": 0.007, "As 4p": 0.17}}, "structure": {"cell": {"a": 11.257, "b": 4.658, "c": 8.16, "beta": 98.08}, "sites": [["Ba", "4i", 0.106, 0, 0.3214], ["Bi", "4i", 0.3454, 0, 0.038], ["As", "4i", 0.4048, 0, 0.3791]], "relaxed_in": "r²SCAN+rVV10", "starting_structure": "a calculated one from the Alexandria database"}, "ground_state": {"method": "r²SCAN+rVV10", "program": "our DFT code", "energy_above_hull_meV_per_atom": 87, "magnetic_order": "none"}, "notes_on_the_results": {"notes": ["Within 1.5 eV of the Fermi level the density of states, per eV and atom and averaged over about 0.1 eV, is highest (1.23) at −1.35 eV. It stays above half of that from −1.68 to −1.12 eV, which reaches beyond those 1.5 eV. Within 1.5 eV of the Fermi level it is lowest (0.20) at +0.05 eV.", "The remaining notes are on the crystal's structure and ground state.", "Another structure of this formula, one built by analogy with a form of BaSbAs, in space group P2_1/m, lies 85 meV per atom below the crystal."]}, "run_times": {"this_property": ["Our DFT code, r²SCAN+rVV10 single point with density of states, 2 runs (6 atoms, 320 k-points, 1,800-point k-mesh for the density of states): 56 to 88 s each on 16 vCPUs (Intel Xeon).", "Of these, the runs added for the analysis of the shells (methods run: r²SCAN+rVV10) used 23 vCPU-minutes.", "Of these, the runs added for the analysis of the Fermi level (methods run: r²SCAN+rVV10) used 15 vCPU-minutes.", "A calculation may also rest on runs that weren't added for it."]}}